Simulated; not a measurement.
{"formula": "MoS2", "space_group": "P6_3/mmc", "property": "pair of antisites", "of": {"defect": "Mo and S on each other's sites", "charge": 0}, "method": {"name": "r²SCAN+rVV10 supercell, relaxed in a fixed cell", "program": "dft", "known_error": "It wasn't checked against measurement; in seven tests a larger cell changed it by up to 0.34 eV, and may change it by more where the two atoms aren't neighbours or leave their sites."}, "notes": ["Two nearby atoms of unlike elements, from among Mo and S, were exchanged in a supercell of 72 atoms that repeats every 11.0 Å, and all atoms were relaxed in the fixed cell.", "Only the neutral defect was calculated, though in a crystal with a gap a charged one may cost less."], "caution": "The crystal's structure or ground state is in some doubt; see the notes after the results.", "values": {"energy_to_exchange_two_nearby_atoms_eV": 8.57}, "structure": {"cell": {"a": 3.176, "c": 12.514}, "sites": [["Mo", "2b", 0, 0, 0.25], ["S", "4f", "1/3", "2/3", 0.1258]], "relaxed_in": "r²SCAN+rVV10", "starting_structure": "a calculated one from the Materials Project"}, "ground_state": {"method": "r²SCAN+rVV10", "program": "dft", "energy_above_hull_meV_per_atom": 5, "magnetic_order": "none"}, "notes_on_the_results": {"notes": ["The pair is Mo–S (2.40 Å), whose exchange takes 8.57 eV.", "The mean distance to the atoms that were nearest to each site goes from 2.40 to 2.59 Å with S on Mo's site (5 S and 1 Mo, which end at 2.16 to 3.07 Å) and from 2.40 to 2.72 Å with Mo on S's site (1 S and 2 Mo, which end at 2.29 to 3.25 Å). The distances that shorten by 0.4 Å or more, to under 3.6 Å, are 1 Mo–S from 3.18 to 2.32 Å, 2 Mo–S from 3.18 to 2.46 Å, 1 Mo–Mo from 3.98 to 3.31 Å, 1 Mo–S from 3.64 to 2.88 Å and 2 S–S from 3.98 to 3.37 Å. Besides, 1 S and 1 Mo move by 0.6 to 1.1 Å.", "The crystal's gap in r²SCAN+rVV10 is 1.04 eV, and the swap leaves 2.0 empty states in it, about 0.7 eV above the valence band. Further empty levels lie down to about 0.2 eV under the conduction band, and its filled levels lie up to about 0.2 eV above the valence band.", "A learned potential (PET-OMat) gave DFT its first guess. It also pushed the atoms around this pair to look for other minima, and the lowest that it reached in that way led DFT to the form that counts.", "The remaining notes are on the crystal's structure and ground state.", "The crystal lies 5 meV per atom above another structure of this formula, a measured one (COD 1531960) in space group P6_3/mmc too but with its atoms arranged differently.", "At its size, the gap in r²SCAN+rVV10 is typically 20 to 40% too narrow, by our tests, and can be under half the real one."]}, "run_times": {"this_property": ["The learned potential PET-OMat, relaxations of a supercell with an antisite pair (72 atoms, 1 defect position): 54 s on 16 vCPUs (AMD EPYC).", "r²SCAN+rVV10 relaxation in a fixed cell, 4 runs (72 atoms, 2×2×2 k-mesh): from 45 s (5 steps) to 7.5 min (spin-polarised, 31 steps) on 16 vCPUs (AMD EPYC), summing to 11 min.", "r²SCAN+rVV10 single point, 3 runs (72 atoms): from 61 s (2×2×2 k-mesh, spin-polarised) to 75 s (3×3×3 k-mesh) on 16 vCPUs (AMD EPYC), summing to 3.3 min.", "r²SCAN+rVV10 single point, 2 runs (6 atoms): 7 s (96 k-points) and 7 s (324 k-points) on 4 vCPUs (AMD EPYC).", "Together these used 4.0 vCPU-hours.", "Its runs, timed or not, include those on the perfect crystal."]}}